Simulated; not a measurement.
{"formula": "Na3Cu2O4", "space_group": "P2_1/c", "property": "band gap", "method": {"name": "HSE06, without phonons or spin–orbit coupling", "program": "dft", "known_error": "In our tests on nine magnetic oxides of copper, HSE06's gap was always wider than the measured one, by 1.4 eV on average."}, "notes": ["Whether the gap is direct is judged in the zone of the magnetic cell, which is twice as large as the crystal's primitive cell and folds its bands.", "HSE06 can hold up moments and open a false gap in a compound of more than divalent copper that is really a metal.", "The remaining notes are on the crystal's structure and ground state.", "r²SCAN can choose the wrong magnetic order, or give one to a crystal that really has none."], "values": {"band_gap_eV": 1.84, "gap_type": "indirect", "least_direct_gap_eV": 1.9, "sizes_of_the_largest_moments_within_atomic_spheres_μB": {"Cu": 0.69}}, "structure": {"cell": {"a": 5.641, "b": 11.023, "c": 8.227, "beta": 112.77}, "sites": [["Na", "4e", 0.1031, 0.0811, 0.3785], ["Na", "4e", 0.1082, 0.698, 0.8764], ["Na", "4e", 0.134, 0.1097, 0.9533], ["Cu", "4e", 0.4653, 0.5799, 0.2243], ["Cu", "4e", 0.4976, 0.6685, 0.736], ["O", "4e", 0.2381, 0.0567, 0.6945], ["O", "4e", 0.2368, 0.7182, 0.1706], ["O", "4e", 0.274, 0.5438, 0.7122], ["O", "4e", 0.2821, 0.206, 0.2342]], "relaxed_in": "r²SCAN", "starting_structure": "a calculated one from the Materials Project"}, "ground_state": {"method": "r²SCAN", "program": "dft", "energy_above_hull_meV_per_atom": 0, "band_gap_eV": 0.21, "magnetic_order": "antiferromagnetic"}, "notes_on_the_results": {"notes": ["The remaining notes are on the crystal's structure and ground state.", "Against the structure on which the magnetic orders were first compared, the lowest one's relaxation shifts atoms by up to 0.06 Å."]}, "run_times": {"this_property": ["HSE06 single point with band energies, 2 runs (72 atoms, 6 k-points, spin-polarised): 61 s (bands at 1 k-point) and 1.8 min (bands at 5 k-points) on 32 vCPUs (AMD EPYC)."]}}